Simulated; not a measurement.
{"formula": "Ge2I3Br", "space_group": "C2/m", "property": "Bader charges", "method": {"name": "r²SCAN+rVV10, with Bader's analysis of the density", "program": "our DFT code", "known_error": "In our tests on over 100 crystals, our DFT code's and VASP's mean charges of an element differed by 0.01 e in the median, and by about 0.3 e at most, in perchlorates, where our DFT code's match a calculation with all the electrons."}, "notes": ["A Bader charge is not an oxidation state: in a salt it's usually smaller, and in an alloy it also counts how the atoms share the space.", "Our own script averages the atoms' charges, and gives any maximum of the density on a bond between two like atoms of a non-metal or metalloid to those atoms.", "The values leave out spin–orbit coupling.", "The remaining notes are on the crystal's structure and ground state.", "The gap of a halide in r²SCAN+rVV10 is typically 25 to 35% too narrow, by our tests.", "With spin–orbit coupling a gap in r²SCAN+rVV10 is usually too narrow, so it needn't be nearer the real one than the gap without."], "structure": {"cell": {"a": 18.132, "b": 4.174, "c": 14.415, "beta": 130.77}, "sites": [["Ge", "4i", 0.2481, 0, 0.1277], ["Ge", "4i", 0.2467, 0, 0.6228], ["I", "4i", 0.121, 0, 0.1864], ["I", "4i", 0.3812, 0, 0.5641], ["I", "4i", 0.3767, 0, 0.0601], ["Br", "4i", 0.1374, 0, 0.6951]], "relaxed_in": "r²SCAN+rVV10", "starting_structure": "a calculated one from the Alexandria database"}, "values": {"mean_charges_e": {"Ge": 0.81, "I": -0.37, "Br": -0.51}, "mean_basin_volumes_Å3": {"Ge": 18.9, "I": 43.5, "Br": 37.4}}, "ground_state": {"method": "r²SCAN+rVV10", "program": "our DFT code", "energy_above_hull_meV_per_atom": 11, "magnetic_order": "none"}, "run_times": {"this_property": ["Our DFT code, r²SCAN+rVV10 single point with Bader charges (12 atoms, 96 k-points): 18 s on 16 vCPUs (Intel Xeon)."]}}